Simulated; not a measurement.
{"formula": "BaSrTaN3", "space_group": "C2/c", "property": "orbital make-up of the electronic states", "method": {"name": "r²SCAN, with Löwdin's projections of the states", "program": "our DFT code", "known_error": "In our tests on 61 crystals, our DFT code and VASP agreed within 0.05 eV on a centre and 1 point on a share nine times in ten, but another choice of orbitals often changes a share by 10 to 60% of itself, and typically moves a centre by 0.1 eV, or by 0.3 for an early metal's d and 0.7 for a metal's p."}, "notes": ["Our DFT code projects the states on free atoms' orbitals, made orthogonal by Löwdin's method, and our own script averages over energy, so counts and shares are approximate.", "A shell's centre is the mean energy of the middle 80% of its filled states, over all its element's atoms, and its marks are the means around their 10% and 90% points. Its count includes its share of the bonds, so a formally empty shell has one too.", "What a shell has below the lowest energy that is counted, as in the 2s bands of N, O and F, is left out, so its count can be short.", "Energies are from the valence-band top, and states are counted down to −12 eV, or −17 for Ba 5p. A shell may have gaps between its marks, so its centre is a mean and needn't be a level. Weight in a distant band can pull a mark far out, and the centre too.", "The shares of the highest filled and the lowest empty state are means over any states that are degenerate with them. Those within 0.3 eV can differ, since a flatter band nearby can outweigh that state.", "The rest of the states lies in shells that aren't named, such as most elements' outer s, or in no orbital, as between the atoms. Most metals' empty p shells aren't projected on, so their neighbours' counts and shares take in part of that weight.", "The empty d shells of Ba and Sr are projected on for the shares, and not for the counts.", "The d shells of Ba and Sr are wide enough to take in part of the neighbours' states, so their weight in the filled states can be too high.", "These states are calculated without spin–orbit coupling, which would split Ba 5p and Ta 5d.", "The remaining notes are on the crystal's structure and ground state.", "The gap in r²SCAN is typically 20 to 30% too narrow, by our tests."], "structure": {"cell": {"a": 6.156, "b": 12.045, "c": 5.786, "beta": 101.03}, "sites": [["Ba", "4e", 0, 0.2472, 0.25], ["Sr", "4e", 0, 0.5787, 0.25], ["Ta", "4e", 0, 0.9491, 0.25], ["N", "4e", 0, 0.7885, 0.25], ["N", "8f", 0.2099, 0.0374, 0.4932]], "relaxed_in": "r²SCAN", "starting_structure": "a calculated one from the Alexandria database"}, "values": {"filled_shells": {"Ba 5p": {"electrons_per_atom": 5.9, "centre_eV": -13.12, "lower_mark_eV": -14.0, "upper_mark_eV": -12.3}, "Ta 5d": {"electrons_per_atom": 2.8, "centre_eV": -3.26, "lower_mark_eV": -4.2, "upper_mark_eV": -1.9}, "N 2p": {"electrons_per_atom": 4.4, "centre_eV": -2.22, "lower_mark_eV": -3.9, "upper_mark_eV": -0.8}}, "shares_within_0.3_eV_of_the_valence_band_top_percent": {"N 2p": 91, "Sr 4d": 2, "Ta 5d": 1, "Ba 5d": 1, "the rest": 5}, "shares_within_0.3_eV_of_the_conduction_band_bottom_percent": {"Ba 5d": 44, "Ta 5d": 21, "Sr 4d": 18, "N 2p": 12, "the rest": 5}, "shares_of_the_highest_filled_state_percent": {"N 2p": 96, "the rest": 4}, "shares_of_the_lowest_empty_state_percent": {"Ba 5d": 83, "Sr 4d": 6, "N 2p": 5, "Ta 5d": 3, "the rest": 3}}, "ground_state": {"method": "r²SCAN", "program": "our DFT code", "energy_above_hull_meV_per_atom": 56, "magnetic_order": "none"}, "notes_on_the_results": {"notes": ["The highest energy at which Ba 5p holds most of the states is −12.70 eV, with no empty range between that and the next filled states."]}, "run_times": {"this_property": ["Our DFT code, r²SCAN single point with density of states, 2 runs (12 atoms, 5×5×5 k-mesh, 10×10×10 k-mesh for the density of states): 28 to 30 s each on 16 vCPUs (AMD EPYC).", "Of these, the runs added for the analysis of the shells (methods run: r²SCAN) used 7.5 vCPU-minutes.", "Of these, the runs added for the analysis of the band edges (methods run: r²SCAN) used 8.0 vCPU-minutes.", "A calculation may also rest on runs that weren't added for it."]}}